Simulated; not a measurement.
{"subject": "Diffusion of one Co adatom on Co(0001) with Ru in a quarter of its top layer", "series": ["Adatoms on Co(0001) with Ru in a quarter of its top layer, in which the adatom changes", "Co adatoms on Co(0001), with a solute in a quarter of its top layer, in which the solute changes"], "substrate": "The cell has Co₆₀Ru₄ and one adatom, in 10.06 × 10.06 Å at 60°, and is 22.0 Å high. It was cut from the hcp crystal (a = 2.516 Å in RPBE, and r²SCAN+rVV10's c/a of 1.626), with close-packed rows along x, and its lowest 32 atoms are held. The added element's arrangement is a chosen model, p(2×2), and wasn't compared with others, such as mixed, clustered or misfitted ones. In RPBE the slab's moments of over 0.3 μB are all parallel. The clean slab was relaxed in each semilocal method, also from one random shake, which found nothing lower by over 0.02 eV. No other reconstruction was tried, whatever the real face does.", "method": {"RPBE": "Plane-wave PAW in the DFT code, with a cutoff of 420 eV (the middle of a smooth one), 3 × 3 k-points centred on Γ, Gaussian smearing of 0.15 eV extrapolated to zero, and a dipole correction. Spin is collinear, with a free moment. Each site and saddle is converged to 0.03 eV/Å on DFT's own forces, and each saddle's DFT curvature along its path is negative or nearly zero, unless a doubt says otherwise. Forces had an SCF tolerance of 1e-6 eV an atom, which is looser than the default. Each energy had the default, and the program's search for lower electronic states. In a magnetic slab that search keeps the order of the slab's moments.", "r²SCAN+rVV10": "Converged in the same way at its own lattice constant (-2.1%), with a cutoff of 510 eV. Its points began at RPBE's, and it had no search of its own for other sites or paths.", "search": "The learned potential PET-OMat-S v1.0.0, corrected to this case's 12 RPBE points, proposed the structures. From 10 unlike places it found 3 sites and traced 1 path between sites, and 5 exchanges with one surface atom, of which DFT followed the lowest if it came within about 0.6 eV of the hops. Every energy here is DFT's, but which sites a saddle joins, and the stability of each point in other directions, rest on that corrected potential. An exchange that DFT didn't follow can still end far below the adatom's lowest site.", "left_out": "The energies have no zero-point or thermal part, and no spin–orbit coupling. The cell is neutral, and the surface has no defects but those named."}, "known_errors": ["No measurement on a strained, capped, alloyed or partly covered metal was compared. Against 87 measured barriers on flat faces, mostly of metals, r²SCAN+rVV10's median error is 26% (0.08 eV), more often too high than too low, which misses our mark of 20%. Between cases that share an adatom or a substrate and differ by over 0.1 eV, it has the right order in 169 of 186 pairs, with a mean error of 47% of the mean difference. The measurements have errors too, and those of different laboratories sometimes differ severalfold. On the 67 that all three have, the median errors are 25% in r²SCAN+rVV10, 26% in PBEsol and 19% in RPBE.", "Against 26 measured adsorption energies of metal atoms, nearly all on metals, r²SCAN+rVV10's median error is 26% (0.53 eV; always guessing the measured median gives 15%), and it binds too strongly in 21. That misses our mark of 10%.", "A harder search from other starts, begun on another potential, was made for 24 random cases of this sort. It changed none of 31 barriers by over 0.03 eV, and 2 more had a value in only one of the searches. Rearranged structures are only met by chance, and it met one over 0.1 eV below the usual search's lowest in 1 of those cases. In one its lowest site was 1.6 eV (20%) higher.", "In 15 random cases on flat metals, two more layers with a finer k-mesh and more vacuum changed barriers by a mean of 0.01 eV (2% of their mean size) and at most 0.03 eV, and adsorption energies by a mean of 0.04 eV (1% or less of their mean size) and at most 0.14 eV. In 1 case the larger cell gave no barrier. In one more the two cells' lowest sites were unlike structures, 2.8 eV apart.", "In 11 random cases on flat metals, a wider cell changed barriers by a mean of 0.01 eV (3% of their mean size) and at most 0.07 eV, and adsorption energies by a mean of 0.04 eV (1% of their mean size) and at most 0.11 eV. In one more the two cells' lowest sites were unlike structures, 1.1 eV apart."], "meanings": "An adsorption energy is from the clean slab and the free atom, and is negative where the atom binds. A barrier for hopping is the highest saddle on the lowest route that was found from the adatom's lowest site to a copy of it, less that site's energy. A structure counts as rearranged, and not as a site, if an atom of the slab has left its place, or if the adatom lies over 2 Å below where it would touch the slab from above (by covalent radii).", "energies_eV": {"barrier for hopping, in the easiest direction": {"RPBE": 0.383, "r²SCAN+rVV10": 0.359}, "adsorption energy": {"RPBE": -3.486, "r²SCAN+rVV10": -3.986}}, "rates_per_second": {"about": "At 25, 100, 250 and 400 °C, for crossing one copy of that saddle from the site that its barrier counts from, by transition-state theory with no tunnelling or recrossing. Every method takes RPBE's prefactors, which treat the adatom alone, on a held slab, as a quantum harmonic oscillator. The prefactors haven't been checked against measurements, and an error of 0.1 eV in a barrier changes a rate 49-fold at 25 °C and 5.6-fold at 400 °C.", "hopping, in the easiest direction": {"prefactor": "2.8e12, 2.8e12, 2.8e12, 2.8e12 (from vibrations of 3.3, 3.3 and 6.7 THz at the site, and 4.0 and 6.5 THz across the saddle)", "RPBE": "9.3e5, 1.9e7, 5.7e8, 3.8e9", "r²SCAN+rVV10": "2.4e6, 3.9e7, 9.6e8, 5.7e9"}}, "routes_in_RPBE": {"barrier for hopping, in the easiest direction": "Routes of this height span the whole plane. On the corrected potential one of them has 2 moves, of 2.6 and 2.6 Å, and advances by (2.5, -4.4) Å."}, "sites_and_saddles_in_RPBE": {"lowest site": {"place": "an hcp hollow (above an atom of the second layer)", "nearest_neighbours_A": "3 Co at 2.28", "height_over_the_clean_slab's_outermost_atom_A": 1.62, "most_displaced_atom_of_the_slab": "Co, by 0.06 Å", "adatom's_Bader_charge_e": 0.11, "adatom's_Hirshfeld_moment_muB_along_the_top_layer's": 2.15, "change_in_the_work_function_eV": -0.48, "atoms_around_the_adatom_A": "Co 0.00 0.00 0.00; Co -1.31 -0.76 -1.70; Co 1.32 -0.76 -1.70; Co 0.00 1.52 -1.70; Ru 0.00 -2.90 -1.59; Ru -2.51 1.45 -1.59; Ru 2.52 1.45 -1.59; Co 0.00 0.00 -3.67"}, "saddle of the hop": {"energy_over_the_lowest_site_eV": 0.383, "place": "0.2 Å from a bridge", "nearest_neighbours_A": "1 Co at 2.22, 1 Ru at 2.36", "height_over_the_clean_slab's_outermost_atom_A": 1.78, "most_displaced_atom_of_the_slab": "Co, by 0.11 Å", "adatom's_Bader_charge_e": 0.15, "adatom's_Hirshfeld_moment_muB_along_the_top_layer's": 2.2, "change_in_the_work_function_eV": -0.53, "adatom's_rough_share_of_the_motion_along_the_path": 0.95, "atoms_around_the_adatom_A": "Co 0.00 0.00 0.00; Co -0.61 0.91 -1.93; Ru 0.72 -1.40 -1.76; Co 1.91 0.84 -1.76; Co -1.81 -1.30 -1.78; Co 0.68 3.05 -1.87; Co -3.09 0.86 -1.86; Co 3.21 -1.32 -1.87; Co -0.58 -0.61 -3.85; Ru -1.84 3.05 -1.78; Co -0.57 -3.52 -1.87"}, "other site 1": {"energy_over_the_lowest_site_eV": 0.169, "place": "0.3 Å from a bridge", "nearest_neighbours_A": "2 Co at 2.26, 1 Ru at 2.49", "height_over_the_clean_slab's_outermost_atom_A": 1.71, "most_displaced_atom_of_the_slab": "Ru, by 0.08 Å", "adatom's_Bader_charge_e": 0.13, "adatom's_Hirshfeld_moment_muB_along_the_top_layer's": 2.19, "change_in_the_work_function_eV": -0.49, "atoms_around_the_adatom_A": "Co 0.00 0.00 0.00; Co -0.94 -0.98 -1.80; Co 0.38 1.31 -1.80; Ru 1.64 -0.95 -1.63; Co -2.13 1.23 -1.74; Co 0.36 -3.11 -1.79; Co 2.88 1.24 -1.79; Co 0.36 -0.21 -3.77; Ru -3.43 -0.94 -1.70; Ru -0.90 3.44 -1.70"}}, "clean_surface": {"work_function_eV": {"RPBE": 4.86, "r²SCAN+rVV10": 5.18}, "top_layer's_d_band_centre_from_the_Fermi_level_eV": {"RPBE": {"Co": -1.37, "Ru": -1.28}}, "largest_Hirshfeld_moment_of_an_atom_muB": {"RPBE": 1.8, "r²SCAN+rVV10": 1.81}}, "free_atom": {"moment_muB": {"RPBE": 3.0, "r²SCAN+rVV10": 3.0}}, "run_times": ["r²SCAN+rVV10 relaxation of a bulk metal in the DFT code (2 atoms): 14 s on 8 vCPUs (AMD EPYC).", "r²SCAN+rVV10 relaxation of a clean slab (64 atoms): 328 s on 16 vCPUs (AMD EPYC).", "RPBE relaxation of a bulk metal in the DFT code (2 atoms): 13 s on 8 vCPUs (AMD EPYC).", "RPBE relaxation of a clean slab, 2 runs (64 atoms): 83 to 429 s each on 16 vCPUs (AMD EPYC 9755).", "search for sites and paths on the learned potential PET-OMat-S v1.0.0 (65 atoms): 211 s on 8 vCPUs (Intel Xeon).", "RPBE single points that steer the search in the DFT code, 3 runs (65 atoms): 117 to 187 s each on 16 vCPUs (AMD EPYC 9755, Intel Xeon 6975P-C).", "search for sites and paths on the learned potential PET-OMat-S v1.0.0, corrected to the DFT points so far, 2 runs (65 atoms): 133 to 245 s each on 8 vCPUs (AMD EPYC, Intel Xeon).", "RPBE points that settle a minimum, and its search for lower states, in the DFT code, 2 runs (65 atoms): 300 to 454 s each on 16 vCPUs (Intel Xeon).", "RPBE points that settle a saddle, and its search for lower states, in the DFT code (65 atoms): 528 s on 16 vCPUs (AMD EPYC 9755).", "RPBE single point of a clean slab, with the search for lower states, in the DFT code (64 atoms): 499 s on 16 vCPUs (Intel Xeon).", "RPBE states of a free atom in the DFT code (1 atoms): 30 s on 8 vCPUs (AMD EPYC).", "RPBE single points for the adatom's vibrations in the DFT code, 2 runs (65 atoms): 267 to 516 s each on 16 vCPUs (AMD EPYC, Intel Xeon).", "r²SCAN+rVV10 single point of a clean slab, with the search for lower states, in the DFT code (64 atoms): 939 s on 16 vCPUs (AMD EPYC 9755).", "r²SCAN+rVV10 states of a free atom in the DFT code (1 atoms): 152 s on 8 vCPUs (AMD EPYC).", "r²SCAN+rVV10 points that settle a minimum, and its search for lower states, in the DFT code, 2 runs (65 atoms): 536 to 944 s each on 16 vCPUs (AMD EPYC, Intel Xeon).", "r²SCAN+rVV10 points that settle a saddle, and its search for lower states, in the DFT code (65 atoms): 1,661 s on 16 vCPUs (Intel Xeon)."]}